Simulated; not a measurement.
{"formula": "CaLa8Co4", "space_group": "C2/m", "property": "relaxed structure and formation energy", "method": {"name": "r²SCAN", "program": "dft", "known_error": "On alloys and other crystals with few anions or none in our tests, it missed measured formation enthalpies by 0.05 eV per atom and volumes by 1.5% on average. Its competing phases and elements may have used any of our builds. Put on one zero, their energies agreed within 0.13 meV per atom in nine of ten, but about one magnetic run in fifty ended in another state."}, "notes": ["A learned potential took the relaxation's first steps, and DFT finished it. No distortion of lower symmetry was looked for, except any that an order of spins or orbitals brings, so the crystal may be unstable against one.", "The hull is built from a list of measured and predicted phases of these elements, in the same method. Most of those were relaxed by a learned potential and then loosely by DFT, which in a few left the potential's cell as it was.", "In our tests the cohesive energies of 22 transition metals missed by 0.4 eV per atom on average, and a compound carries its elements' errors in proportion.", "The states at the Fermi level are averaged over about 0.1 eV.", "A label such as La1 counts that element's sites, in the structure's order.", "Our list of phases has no other structure of this formula, so none was compared.", "r²SCAN puts the magnetic metals Cr, Fe and Co too low in energy beside many of their compounds, so one that has been made can seem unstable, most of all where that element is among its competing phases. In our tests, the formation energies of CoSb, Co₂P, Zr₂Co, HfCo₂, FeGe, FeSi and Cr₃Si lay about 0.1 to 0.2 eV per atom above measured ones, but those of Pt's alloys with Cr or Fe (CrPt₃, FePt, FePt₃ and Fe₃Pt) lay about as far below."], "structure": {"cell": {"a": 20.121, "b": 4.048, "c": 13.932, "beta": 132.91}, "sites": [["Ca", "2a", 0, 0, 0], ["La", "4i", 0.0507, 0, 0.7358], ["La", "4i", 0.2875, 0, 0.9265], ["La", "4i", 0.3462, 0, 0.6498], ["La", "4i", 0.353, 0, 0.4037], ["Co", "4i", 0.1444, 0, 0.4715], ["Co", "4i", 0.3365, 0, 0.1828]], "relaxed_in": "r²SCAN", "before_relaxation": {"source": "a calculated one from the Alexandria database", "space_group": "C2/m", "cell": {"a": 19.862, "b": 4.106, "c": 13.54, "beta": 132.04}, "sites": [["Ca", "2a", 0, 0, 0], ["La", "4i", 0.0429, 0, 0.7342], ["La", "4i", 0.2903, 0, 0.929], ["La", "4i", 0.3381, 0, 0.6565], ["La", "4i", 0.3611, 0, 0.406], ["Co", "4i", 0.1449, 0, 0.4636], ["Co", "4i", 0.3369, 0, 0.1794]]}}, "values": {"formation_energy_eV_per_atom": 0.028, "energy_above_hull_meV_per_atom": 82, "cohesive_energy_eV_per_atom": 4.01, "band_gap_eV": 0.0, "states_at_fermi_level_per_eV_per_atom": 0.78, "unenhanced_sommerfeld_coefficient_mJ_per_K2_per_mol_of_atoms": 1.83, "density_g_per_cm3": 5.54, "volume_Å3_per_atom": 31.97, "magnetic_order": "none", "dimensions_of_bonding": 3, "is_polar": false, "nearest_neighbours_Å": {"La–Co": 2.65, "Ca–Ca": 4.05}, "neighbours": {"Ca": "2 Ca at 4.05 Å and 10 La (4 at 4.11, 4 at 4.18 and 2 at 4.44 Å)", "La1": "3 Co (2 at 2.65 and 1 at 2.88 Å), 11 La (1 at 3.54 and 10 at 3.97 to 4.09 Å) and 1 Ca at 4.44 Å", "La2 and La3": "3 Co at 2.72 to 2.99 Å, 9 La at 3.52 to 4.08 Å and 2 Ca at 4.11 to 4.18 Å", "La4": "3 Co (2 at 2.65 and 1 at 2.86 Å) and 11 La at 3.52 to 4.09 Å", "Co1 and Co2": "6 La at 2.65 to 2.99 Å [octahedron, uneven bonds, angles 82 to 100°]"}, "lowest_mixture_of_other_formulas": [{"formula": "La4Co", "space_group": "I4_1/amd", "share_of_atoms": 0.513, "formation_energy_eV_per_atom": -0.05, "structure_is_from": "Alexandria"}, {"formula": "LaCo", "space_group": "P6_3/mmc", "share_of_atoms": 0.41, "formation_energy_eV_per_atom": -0.07, "structure_is_from": "our own calculations"}, {"formula": "Ca", "share_of_atoms": 0.077}], "energy_above_that_mixture_meV_per_atom": 82}, "notes_on_the_results": {"notes": ["The formation energy is relative to fcc Ca, double hcp La and ferromagnetic fcc Co (lower in r²SCAN than its usual form).", "No lower state came from starting with parallel spins. The first, coarse run had moments, which died in the relaxation."]}, "run_times": {"relaxation_and_ground_state": ["The learned potential PET-OMat, first guess at the structure, which DFT may not use (13 atoms): 13 s on 4 vCPUs (AMD EPYC).", "r²SCAN single point (13 atoms, 24 k-points, spin-polarised): 76 s on 4 vCPUs (AMD EPYC).", "r²SCAN single point, 4 runs (13 atoms): from 13 s (120 k-points, light settings) to 36 s (120 k-points, spin-polarised, light settings) on 16 vCPUs (AMD EPYC), summing to 1.8 min.", "r²SCAN relaxation, 2 runs (13 atoms, 96 k-points, spin-polarised): 97 s (9 steps) and 1.7 min (10 steps) on 16 vCPUs (AMD EPYC).", "r²SCAN single point with band energies (13 atoms, 120 k-points, bands at 168 k-points): 33 s on 16 vCPUs (AMD EPYC).", "Together these used 96 vCPU-minutes."]}}